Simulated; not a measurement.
{"material": "amorphous Ta₀.₈Ti₀.₂O₂.₄ on GaN", "family": "amorphous insulators on GaN and silicon carbide", "design": {"channel": "GaN", "host": "Ta", "guest": "Ti", "share": 0.2, "nitrogen": 0}, "what": "one cell of amorphous Ta₀.₈Ti₀.₂O₂.₄", "formula": "Ta24Ti6O72", "method": "Quenched from the melt with the learned potential PET-MAD, which also gave the vibrations, and relaxed with its cell in r²SCAN (our DFT code). The gap with vibrations is from one snapshot, so its difference from the gap at rest is noisy. A gap is at Γ. It passes over one filled level for every 20 anions, and up to as many empty ones that are spread over fewer than ten atoms. The optical permittivity is from r²SCAN in VASP.", "check_against_measurements": {"summary": "Barriers for holes were compared with 18 photoemission values from three groups, mostly of simple oxides on GaN. A change of insulator within one group's values was 0.63 eV off, against 1.03 eV for predicting no change, but among the metal oxides alone it was hardly better than predicting no change. Barriers for electrons failed the same check (1.6 eV off, no better than no change), and oxynitrides, the interface's own dipole and the other properties are unchecked.", "properties": {"barrier for holes": {"bar": "missed, with an error in a change of 0.63 eV, where 0.5 was allowed and predicting no change gives 1.03", "least_change_taken_as_resolved": "0.65 eV"}}, "failed": {"barrier for electrons": "an error in a change of 1.63 eV, against a bar of 0.50 and 1.60 for predicting no change"}}, "known_limit": "Against 12 measured cases on GaN and SiC, ten of this method's conduction edges were within about 0.8 eV, as often high as low. MgO's was about 3 eV too low, and that of an oxide of Al and Ti 1.5 eV too high. So a change in the barrier for electrons between insulators was no better than predicting none.", "caveats": ["By our own rule, a cell is partly crystallised if its cations' strongest Bragg peak is over half a perfect crystal's. Glassy ones have 0.15 to 0.4 of it, and some lie between.", "The hybrid's gaps of these glasses can miss those of real films by about 2 eV either way. Silica's is 9.9 eV against a measured 8.9 (Afanas'ev and Stesmans, 2000), and MgO's barriers on GaN are 2.3 eV for holes and 0.1 for electrons, against a measured 1.2 and 2.8 (Supardan and colleagues, 2019)."], "quench_ps": 13.8, "partly_crystallised": false, "density_g_cm3": 6.117, "optical_permittivity_zz": 4.0, "gap_ev": {"r2scan": 3.981, "hse06": 5.076, "dielectric_dependent_pbe0": 5.843, "dielectric_dependent_pbe0_with_vibrations": 5.501}, "cations": {"Ta": {"anions_around": 5.333, "median_bond_angstrom": 1.928}, "Ti": {"anions_around": 4.5, "median_bond_angstrom": 1.826}}, "largest_force_left_ev_angstrom": 0.038, "structure_from_learned_potential": {"lattice_angstrom": [[11.646, 0.0, 0.0], [0.0, 11.646, 0.0], [0.0, 0.0, 11.646]], "sites_fractional": [["Ta", 0.7413, 0.2518, 0.8706], ["Ta", 0.9784, 0.0666, 0.9392], ["O", 0.1089, 0.0863, 0.8133], ["O", 0.5996, 0.144, 0.8756], ["Ti", 0.8787, 0.612, 0.6134], ["O", 0.6093, 0.3525, 0.8579], ["O", 0.7625, 0.7137, 0.6179], ["Ta", 0.8677, 0.3056, 0.5735], ["O", 0.516, 0.1955, 0.6679], ["O", 0.2796, 0.9386, 0.7564], ["Ta", 0.497, 0.4057, 0.1677], ["O", 0.8825, 0.6314, 0.3177], ["O", 0.2478, 0.0919, 0.4328], ["O", 0.4889, 0.5411, 0.5798], ["Ti", 0.4278, 0.8605, 0.686], ["Ta", 0.9648, 0.9841, 0.6665], ["O", 0.8084, 0.33, 0.9879], ["O", 0.0491, 0.7044, 0.9675], ["O", 0.1076, 0.9513, 0.5946], ["O", 0.4151, 0.3938, 0.7309], ["Ta", 0.2602, 0.0364, 0.8793], ["O", 0.8705, 0.9178, 0.5611], ["O", 0.2467, 0.5132, 0.6115], ["O", 0.3492, 0.7242, 0.6695], ["O", 0.781, 0.8293, 0.1882], ["O", 0.3166, 0.6838, 0.1865], ["O", 0.4673, 0.185, 0.407], ["O", 0.1859, 0.7646, 0.3968], ["Ta", 0.373, 0.5642, 0.7052], ["O", 0.5568, 0.8166, 0.6111], ["Ti", 0.9298, 0.6185, 0.9163], ["Ta", 0.9736, 0.3279, 0.0367], ["O", 0.0954, 0.5359, 0.4077], ["Ta", 0.6523, 0.9853, 0.8587], ["Ti", 0.2252, 0.4836, 0.4606], ["O", 0.2956, 0.7393, 0.972], ["O", 0.3542, 0.1541, 0.842], ["O", 0.4628, 0.5243, 0.0584], ["O", 0.3919, 0.9737, 0.5764], ["Ti", 0.0877, 0.246, 0.7406], ["Ta", 0.4725, 0.2773, 0.8159], ["O", 0.4786, 0.7379, 0.3829], ["O", 0.3469, 0.9807, 0.013], ["O", 0.7282, 0.9435, 0.726], ["Ta", 0.1678, 0.6889, 0.0782], ["O", 0.9441, 0.1623, 0.0792], ["O", 0.7957, 0.2892, 0.7253], ["O", 0.8053, 0.0959, 0.897], ["O", 0.2479, 0.1256, 0.2145], ["O", 0.3341, 0.5792, 0.398], ["Ta", 0.2447, 0.4088, 0.9487], ["O", 0.8444, 0.462, 0.5572], ["Ta", 0.7429, 0.7021, 0.3115], ["Ta", 0.0365, 0.6899, 0.3662], ["O", 0.4912, 0.6297, 0.8155], ["O", 0.9433, 0.9454, 0.0578], ["Ta", 0.328, 0.7595, 0.3201], ["O", 0.8065, 0.0735, 0.2507], ["O", 0.141, 0.0427, 0.0103], ["Ta", 0.5799, 0.1634, 0.5265], ["O", 0.6426, 0.0209, 0.5251], ["O", 0.5419, 0.7474, 0.0174], ["O", 0.3825, 0.2989, 0.2091], ["O", 0.0809, 0.6512, 0.2103], ["O", 0.9782, 0.688, 0.5243], ["O", 0.6189, 0.3274, 0.1341], ["O", 0.0182, 0.3364, 0.6338], ["Ta", 0.7075, 0.8618, 0.5701], ["O", 0.9713, 0.4818, 0.9768], ["Ta", 0.2476, 0.9814, 0.1395], ["O", 0.3408, 0.9109, 0.2601], ["O", 0.3868, 0.3347, 0.9587], ["O", 0.927, 0.6057, 0.7611], ["O", 0.1728, 0.3514, 0.8134], ["O", 0.7055, 0.2578, 0.5158], ["O", 0.9437, 0.1384, 0.6482], ["O", 0.9734, 0.8412, 0.3154], ["O", 0.9124, 0.241, 0.4214], ["O", 0.7159, 0.8312, 0.4095], ["O", 0.2123, 0.1789, 0.6499], ["Ta", 0.3213, 0.2107, 0.3348], ["Ta", 0.9038, 0.9411, 0.2109], ["Ta", 0.2433, 0.0396, 0.5816], ["O", 0.2995, 0.541, 0.8542], ["O", 0.2497, 0.3326, 0.4067], ["O", 0.6597, 0.6534, 0.1837], ["O", 0.2124, 0.5311, 0.0528], ["O", 0.5106, 0.9211, 0.8132], ["O", 0.9842, 0.2343, 0.8815], ["O", 0.6964, 0.9012, 0.9847], ["Ta", 0.4299, 0.6508, 0.9615], ["Ta", 0.5079, 0.5818, 0.429], ["O", 0.519, 0.4623, 0.3197], ["O", 0.7932, 0.673, 0.9734], ["Ta", 0.9232, 0.1864, 0.2691], ["O", 0.1378, 0.3174, 0.0358], ["Ti", 0.6954, 0.7557, 0.0579], ["O", 0.1552, 0.8513, 0.137], ["O", 0.668, 0.6049, 0.4204], ["O", 0.9509, 0.9429, 0.823], ["O", 0.9511, 0.3352, 0.1994], ["O", 0.0236, 0.0649, 0.2682]]}, "structure_after_r2scan": {"lattice_angstrom": [[11.798, 0.51, 0.336], [0.51, 11.866, -0.047], [0.336, -0.047, 11.242]], "sites_fractional": [["Ta", 0.7284, 0.2675, 0.9151], ["Ta", 0.9828, 0.0856, 0.9481], ["O", 0.1116, 0.093, 0.8162], ["O", 0.5864, 0.1396, 0.8885], ["Ti", 0.8731, 0.598, 0.6232], ["O", 0.589, 0.3472, 0.8473], ["O", 0.7463, 0.6963, 0.6406], ["Ta", 0.8606, 0.2934, 0.5994], ["O", 0.5148, 0.1698, 0.6708], ["O", 0.2602, 0.9466, 0.7392], ["Ta", 0.5009, 0.3874, 0.1219], ["O", 0.8802, 0.6422, 0.2934], ["O", 0.2697, 0.1059, 0.4346], ["O", 0.484, 0.5054, 0.5433], ["Ti", 0.3934, 0.8458, 0.6744], ["Ta", 0.9488, 0.9845, 0.6664], ["O", 0.8144, 0.3589, 0.0004], ["O", 0.0726, 0.7096, 0.9425], ["O", 0.0874, 0.9855, 0.5686], ["O", 0.4037, 0.3735, 0.7166], ["Ta", 0.2711, 0.0337, 0.8869], ["O", 0.8624, 0.8821, 0.6024], ["O", 0.2437, 0.5172, 0.5939], ["O", 0.3443, 0.7073, 0.6599], ["O", 0.7669, 0.8429, 0.1929], ["O", 0.3161, 0.7015, 0.1784], ["O", 0.4978, 0.1802, 0.4025], ["O", 0.1724, 0.7383, 0.4047], ["Ta", 0.3718, 0.5424, 0.6843], ["O", 0.545, 0.8257, 0.6321], ["Ti", 0.9479, 0.6333, 0.9209], ["Ta", 0.974, 0.3482, 0.0531], ["O", 0.0997, 0.5277, 0.3762], ["Ta", 0.5848, 0.9825, 0.8766], ["Ti", 0.2314, 0.4827, 0.4374], ["O", 0.3176, 0.737, 0.9469], ["O", 0.3404, 0.1639, 0.864], ["O", 0.4843, 0.5268, 0.0384], ["O", 0.3543, 0.92, 0.539], ["Ti", 0.1133, 0.2511, 0.7611], ["Ta", 0.4681, 0.2666, 0.8133], ["O", 0.469, 0.7201, 0.3784], ["O", 0.3358, 0.9786, 0.0293], ["O", 0.6891, 0.9292, 0.7598], ["Ta", 0.1826, 0.7123, 0.0606], ["O", 0.9498, 0.1815, 0.0992], ["O", 0.7908, 0.2985, 0.7594], ["O", 0.8184, 0.13, 0.9301], ["O", 0.3162, 0.1234, 0.207], ["O", 0.342, 0.5618, 0.3641], ["Ta", 0.2444, 0.4183, 0.9591], ["O", 0.8478, 0.4514, 0.5783], ["Ta", 0.7335, 0.7031, 0.309], ["Ta", 0.032, 0.6798, 0.3537], ["O", 0.504, 0.5951, 0.772], ["O", 0.9486, 0.964, 0.0687], ["Ta", 0.3164, 0.7553, 0.3272], ["O", 0.8477, 0.0778, 0.2859], ["O", 0.1439, 0.0643, 0.0171], ["Ta", 0.6006, 0.1552, 0.5283], ["O", 0.663, 0.0113, 0.5319], ["O", 0.5679, 0.7301, 0.9537], ["O", 0.3941, 0.3168, 0.2147], ["O", 0.0814, 0.6723, 0.1895], ["O", 0.9577, 0.6662, 0.5134], ["O", 0.6189, 0.288, 0.0704], ["O", 0.0128, 0.2916, 0.6542], ["Ta", 0.6996, 0.8467, 0.5972], ["O", 0.9734, 0.5028, 0.0011], ["Ta", 0.2243, 0.003, 0.1643], ["O", 0.2944, 0.9087, 0.2862], ["O", 0.392, 0.3418, 0.9761], ["O", 0.9384, 0.5998, 0.7654], ["O", 0.1737, 0.3748, 0.819], ["O", 0.7107, 0.2552, 0.531], ["O", 0.876, 0.1197, 0.6415], ["O", 0.9742, 0.8472, 0.3177], ["O", 0.9312, 0.2372, 0.4385], ["O", 0.7125, 0.8154, 0.4285], ["O", 0.2324, 0.174, 0.6583], ["Ta", 0.3522, 0.2093, 0.3374], ["Ta", 0.8864, 0.9327, 0.2169], ["Ta", 0.2326, 0.0365, 0.5781], ["O", 0.314, 0.5369, 0.8467], ["O", 0.2628, 0.3307, 0.4138], ["O", 0.6462, 0.6814, 0.1742], ["O", 0.227, 0.5444, 0.0558], ["O", 0.444, 0.9432, 0.824], ["O", 0.0035, 0.2508, 0.903], ["O", 0.6361, 0.9243, 0.018], ["Ta", 0.4507, 0.6382, 0.9248], ["Ta", 0.5111, 0.5602, 0.3928], ["O", 0.5483, 0.4558, 0.264], ["O", 0.8149, 0.714, 0.9746], ["Ta", 0.9602, 0.1893, 0.2797], ["O", 0.1401, 0.3372, 0.0525], ["Ti", 0.683, 0.7711, 0.0471], ["O", 0.1612, 0.8647, 0.1154], ["O", 0.6672, 0.5909, 0.4014], ["O", 0.9555, 0.9647, 0.8303], ["O", 0.9557, 0.3449, 0.2235], ["O", 0.0929, 0.0912, 0.2606]]}, "run_times": ["r²SCAN and HSE06 on the channel's crystal in our DFT code (4 atoms): 11 s on 16 vCPUs (Intel Xeon).", "melt, quench and vibrations of the glass with PET-MAD, 6 runs (102 atoms): 1,696 to 1,771 s each on 4 vCPUs (AMD EPYC).", "r²SCAN relaxation of the glass in our DFT code, 6 runs (102 atoms): 335 to 1,285 s each on 16 vCPUs (AMD EPYC, Intel Xeon).", "levels of the glass in our DFT code, once with HSE06 and twice with dielectric-dependent PBE0, 6 runs (102 atoms): 290 to 463 s each on 16 vCPUs (AMD EPYC, Intel Xeon).", "melt and quench of the insulator on the channel with PET-MAD, 10 runs (279 atoms): 1,245 to 2,553 s each on 16 vCPUs (AMD EPYC).", "r²SCAN relaxation of the stack in our DFT code, 10 runs (369 atoms): 307 to 922 s each on 16 vCPUs (AMD EPYC, Intel Xeon)."]}